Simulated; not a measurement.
{"material": "amorphous Hf₄₂Ti₂₄Si₁₉Al₁₅ oxide", "nominal_atomic_percent": {"Al": 5.13, "Hf": 14.36, "O": 65.81, "Si": 6.5, "Ti": 8.21}, "how_its_cells_were_made": "The learned potential PET-MAD-S 1.6 cooled 6 melts of about 99 atoms (starting temperature 3800 to 4200 K) at 83 to 93 K/ps, with its pressure corrected to DFT's, to 45% of their starting temperature, and then to 300 K in a few ps. VASP, in r²SCAN+rVV10 without spin, then relaxed each glass's atoms and volume at 0 K. Springs kept the hot anions from pairing. So fast a quench leaves more disorder than a real glass has, and the composition may really crystallise or unmix.", "cells": 6, "density": {"method": "The volume that VASP's r²SCAN+rVV10 gave after the learned potential's quench.", "known_error": "It was 4% from the measured density (root mean square) in 45 oxide glasses and dense films.", "g_per_cm3": 5.93}, "thermal_conductivity": {"method": "Calculated by the harmonic theory of Allen and Feldman, in r²SCAN+rVV10 without spin, by our plane-wave PAW DFT code. That relaxed each cell's atoms again at its volume, to 0.003 eV/Å, and found its force constants by perturbation theory, at 500 eV and Γ. They were interpolated to 4×4×4 wavevectors, with the long-ranged forces of the Born charges. A mode's diffusivity sums its couplings to the others by the heat flux, and we gave that sum's delta function a Gaussian's standard deviation of 1.3 meV, which is four spacings of the lower half of the modes. The modes have Bose–Einstein statistics, and the structure is frozen at every temperature. Anharmonicity, the long free paths of sound waves, any electrons' heat and a film's interfaces are left out.", "known_error": "It usually reads low, and it failed its check on films. For about 55 bulk oxide glasses at room temperature, it gave a median 0.8 of the measured value, and 0.65 to 1.1 for eight in ten. About a quarter of those were measured as diffusivities, which we multiplied by our own heat capacities. For 19 oxide and nitride films the median was 0.8 too, but that range was 0.5 to 1.6, and it predicted the changes between one laboratory's films no better than assuming none. In–Zn and In–Ga–Zn oxides read 0.45 to 0.75, and no oxide of Hf or Zr could be checked. Other temperatures are nearly unchecked, and the cold values can be much lower still, as Si₃N₄'s was at 100 K.", "numerical_tests": "In tests on three to fourteen oxide cells each, other k-points, a higher cutoff or HSE06 moved the value at 300 K by under 2%. Twice the atoms moved Al₂O₃'s by 2%, and SiO₂'s by −1 ± 8%. VASP's force constants, with our own sum, agreed within 3% in two cells.", "cautions": ["Some of these results are doubtful; see the notes after them."], "at_300_k_w_per_m_k": 0.803, "its_standard_error_over_the_cells": 0.02, "by_cell_at_300_k_w_per_m_k": {"1": 0.889, "2": 0.748, "3": 0.772, "4": 0.81, "5": 0.846, "6": 0.753}, "thermal_diffusivity_at_300_k_mm2_per_s": 0.335, "by_temperature_w_per_m_k": {"100 K": 0.368, "150 K": 0.525, "200 K": 0.646, "250 K": 0.736, "300 K": 0.803, "400 K": 0.891, "500 K": 0.942, "600 K": 0.973}, "notes_on_the_results": {"cautions": ["In cell 4, some interpolated modes away from Γ are imaginary, and are left out.", "In cell 4, halving or doubling the Gaussian changes the value at 100 K by 12%."]}}, "minimum_thermal_conductivity": {"method": "Cahill and Pohl's formula, for comparison, with the speeds of sound from Voigt's averages of VASP's r²SCAN+rVV10 elastic constants. For those a learned potential proposed how the ions follow a strain.", "known_error": "For about 75 oxides and nitrides, the value at 300 K was a median 1.0 times the measured one, and 0.7 to 1.6 for eight in ten. Such cells' Young's moduli average about a fifth under the measured ones, so the speeds are probably a tenth low.", "longitudinal_and_transverse_speeds_km_per_s": [5.23, 2.81], "at_300_k_w_per_m_k": 1.0, "at_high_temperature_w_per_m_k": 1.1}, "thermodynamics": {"method": "Our harmonic sums over the same r²SCAN+rVV10 modes of our DFT code, at constant volume.", "known_error": "They weren't checked against measurements. They leave out anharmonicity, expansion, the glass transition and the configurational entropy.", "heat_capacity_j_per_g_k": {"100 K": 0.153, "150 K": 0.238, "200 K": 0.307, "250 K": 0.362, "300 K": 0.404, "400 K": 0.46, "500 K": 0.495, "600 K": 0.517}, "vibrational_entropy_at_300_k_j_per_k_and_mole_of_atoms": 17.4, "zero_point_energy_mev_per_atom": 79.9}, "vibrations": {"method": "Our sums over the same harmonic r²SCAN+rVV10 modes and Allen–Feldman diffusivities of our DFT code, with the cells pooled. A participation ratio is 1 where all atoms share a mode's energy equally.", "known_error": "They weren't checked against measurements. In four cells of various glasses, VASP's wavenumbers agreed within about 5 cm⁻¹ (root mean square). So small a cell describes the lowest band poorly, and overstates a localised mode's participation ratio.", "columns": ["per cent of the modes", "their mean diffusivity in mm²/s", "per cent of the conductivity at 300 K", "their mean participation ratio at Γ", "per cent of the infrared intensity at Γ, by the Born charges of every cell"], "by_wavenumber_per_cm": {"0 to 100": [7.3, 0.592, 18.3, 0.18, 0.6], "100 to 200": [15.2, 0.362, 22.5, 0.31, 3.3], "200 to 300": [15.0, 0.322, 18.3, 0.41, 8.8], "300 to 400": [13.9, 0.302, 14.3, 0.4, 14.6], "400 to 500": [13.1, 0.288, 11.1, 0.37, 16.7], "500 to 600": [10.8, 0.258, 6.9, 0.32, 15.3], "600 to 700": [7.7, 0.283, 4.4, 0.27, 13.3], "700 to 800": [5.6, 0.251, 2.3, 0.2, 7.5], "800 to 900": [4.9, 0.191, 1.2, 0.14, 7.7], "900 to 1000": [4.0, 0.152, 0.6, 0.1, 6.0], "1000 to 1100": [2.1, 0.15, 0.2, 0.06, 5.2], "1100 to 1200": [0.4, 0.107, 0.0, 0.04, 0.8], "1200 to 1300": [0.1, 0.022, 0.0, 0.02, 0.2]}}, "dielectric_response": {"method": "Perturbation theory in r²SCAN+rVV10 by our DFT code, on a shifted 2×2×2 mesh, with the ions' part from the harmonic modes at Γ. One soft mode can dominate that part in a cell, so these are medians over every cell.", "known_error": "These weren't themselves checked against measurements. In 356 oxide cells both constants were a median 2% above those of a method in VASP, whose static constant erred by about 25% against measured oxides. That one was 1.6 to 1.8 times too high for five of nine films with much La or Zr, and only 0.4 to 0.6 of the four highest measured constants, those of Nb₂O₅, SrTa₂O₆, LaLuO₃ and a bismuth borate.", "electronic_dielectric_constant": 3.86, "static_dielectric_constant": 15.4, "mean_born_charges_e": {"Al": 3.01, "Hf": 4.93, "O": -2.24, "Si": 3.66, "Ti": 4.49}}, "run_times": ["r²SCAN+rVV10 relaxation, perturbation theory with a field and Allen–Feldman sums in our DFT code, 6 runs (97 to 100 atoms): 541 to 646 s each on 16 vCPUs (AMD EPYC)."]}